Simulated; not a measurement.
{"formula": "C11H20PPd", "space_group": "P-1", "property": "electric field gradients and quadrupole couplings", "method": {"name": "r²SCAN+rVV10", "program": "dft", "known_error": "In our tests on 74 crystals, 83 quadrupole couplings of various elements lay typically 10% from the measured ones, and within 25% four times in five, though small ones can be far off."}, "notes": ["The gradients are for atoms at rest. Vzz is the tensor's principal value of largest size. A coupling is the size of eQVzz/h, for the isotope's tabulated quadrupole moment Q (Stone, IAEA, INDC(NDS)-0833, 2021). A site's number counts its element's sites in the structure's order.", "Our tests had no ²H. Where water or a CH₃, NH₃ or NH₄ group turns, a measured coupling is an average, and can be far smaller.", "The remaining notes are on the crystal's structure and ground state.", "In a crystal of molecules, the gap in r²SCAN+rVV10 was typically 35 to 45% narrower than by G₀W₀ in our tests."], "caution": "Some of these results are doubtful; see the notes after them.", "structure": {"cell": {"a": 8.194, "b": 8.303, "c": 9.5, "alpha": 87.48, "beta": 75.89, "gamma": 63.05}, "sites": [["Pd", "2i", 0.077, 0.0467, 0.0919], ["C", "2i", 0.0314, 0.38, 0.3184], ["C", "2i", 0.026, 0.2798, 0.964], ["C", "2i", 0.0699, 0.1651, 0.8378], ["C", "2i", 0.1018, 0.8007, 0.1974], ["C", "2i", 0.161, 0.6013, 0.5972], ["C", "2i", 0.1786, 0.6141, 0.9949], ["C", "2i", 0.2538, 0.6616, 0.0906], ["C", "2i", 0.2517, 0.0234, 0.4011], ["C", "2i", 0.4158, 0.1636, 0.1566], ["C", "2i", 0.4238, 0.8375, 0.3606], ["C", "2i", 0.4859, 0.2448, 0.2549], ["P", "2i", 0.1963, 0.1481, 0.24], ["H", "2i", 0.0173, 0.4672, 0.2277], ["H", "2i", 0.0952, 0.4228, 0.3882], ["H", "2i", 0.1098, 0.8259, 0.3056], ["H", "2i", 0.1206, 0.3291, 0.9841], ["H", "2i", 0.1266, 0.0085, 0.458], ["H", "2i", 0.1508, 0.6765, 0.4997], ["H", "2i", 0.2094, 0.0885, 0.7672], ["H", "2i", 0.2212, 0.6523, 0.6644], ["H", "2i", 0.2578, 0.5191, 0.8997], ["H", "2i", 0.2599, 0.4596, 0.5618], ["H", "2i", 0.2712, 0.1055, 0.4765], ["H", "2i", 0.4028, 0.6095, 0.0848], ["H", "2i", 0.3909, 0.2433, 0.0622], ["H", "2i", 0.3884, 0.3875, 0.2875], ["H", "2i", 0.3769, 0.7648, 0.8031], ["H", "2i", 0.4195, 0.7677, 0.2678], ["H", "2i", 0.4304, 0.7513, 0.4512], ["H", "2i", 0.4446, 0.1511, 0.6692], ["H", "2i", 0.5042, 0.1727, 0.3534], ["H", "2i", 0.4756, 0.973, 0.8874]], "relaxed_in": "r²SCAN+rVV10", "starting_structure": "a measured one from the Crystallography Open Database"}, "values": {"sites": {"Pd": {"Vzz_1e21_V_per_m2": null}, "C1": {"Vzz_1e21_V_per_m2": -0.66, "asymmetry": 0.75}, "C2": {"Vzz_1e21_V_per_m2": 1.46, "asymmetry": 0.36}, "C3": {"Vzz_1e21_V_per_m2": 2.34, "asymmetry": 0.03}, "C4": {"Vzz_1e21_V_per_m2": 1.52, "asymmetry": 0.28}, "C5": {"Vzz_1e21_V_per_m2": 0.78, "asymmetry": 0.32}, "C6": {"Vzz_1e21_V_per_m2": 1.93, "asymmetry": 0.43}, "C7": {"Vzz_1e21_V_per_m2": 2.14, "asymmetry": 0.35}, "C8": {"Vzz_1e21_V_per_m2": -0.4, "asymmetry": 0.81}, "C9": {"Vzz_1e21_V_per_m2": 0.71, "asymmetry": 0.41}, "C10": {"Vzz_1e21_V_per_m2": 0.88, "asymmetry": 0.15}, "C11": {"Vzz_1e21_V_per_m2": 0.87, "asymmetry": 0.62}, "P": {"Vzz_1e21_V_per_m2": -7.72, "asymmetry": 0.14}, "H1": {"Vzz_1e21_V_per_m2": 2.7, "asymmetry": 0.02, "Vzz_axis": "towards a neighbouring C", "isotope": "2H", "quadrupole_coupling_size_MHz": 0.187, "highest_NQR_line_MHz": 0.141}, "H2": {"Vzz_1e21_V_per_m2": 2.78, "asymmetry": 0.03, "Vzz_axis": "towards a neighbouring C", "isotope": "2H", "quadrupole_coupling_size_MHz": 0.192, "highest_NQR_line_MHz": 0.145}, "H3": {"Vzz_1e21_V_per_m2": 3.06, "asymmetry": 0.07, "Vzz_axis": "towards a neighbouring C", "isotope": "2H", "quadrupole_coupling_size_MHz": 0.211, "highest_NQR_line_MHz": 0.162}, "H4": {"Vzz_1e21_V_per_m2": 2.97, "asymmetry": 0.06, "Vzz_axis": "towards a neighbouring C", "isotope": "2H", "quadrupole_coupling_size_MHz": 0.205, "highest_NQR_line_MHz": 0.157}, "H5": {"Vzz_1e21_V_per_m2": 2.81, "asymmetry": 0.03, "Vzz_axis": "towards a neighbouring C", "isotope": "2H", "quadrupole_coupling_size_MHz": 0.195, "highest_NQR_line_MHz": 0.147}, "H6": {"Vzz_1e21_V_per_m2": 2.82, "asymmetry": 0.03, "Vzz_axis": "towards a neighbouring C", "isotope": "2H", "quadrupole_coupling_size_MHz": 0.195, "highest_NQR_line_MHz": 0.147}, "H7": {"Vzz_1e21_V_per_m2": 3.05, "asymmetry": 0.07, "Vzz_axis": "towards a neighbouring C", "isotope": "2H", "quadrupole_coupling_size_MHz": 0.21, "highest_NQR_line_MHz": 0.161}, "H8": {"Vzz_1e21_V_per_m2": 2.75, "asymmetry": 0.02, "Vzz_axis": "towards a neighbouring C", "isotope": "2H", "quadrupole_coupling_size_MHz": 0.19, "highest_NQR_line_MHz": 0.144}, "H9": {"Vzz_1e21_V_per_m2": 2.98, "asymmetry": 0.06, "Vzz_axis": "towards a neighbouring C", "isotope": "2H", "quadrupole_coupling_size_MHz": 0.206, "highest_NQR_line_MHz": 0.158}, "H10": {"Vzz_1e21_V_per_m2": 2.82, "asymmetry": 0.02, "Vzz_axis": "towards a neighbouring C", "isotope": "2H", "quadrupole_coupling_size_MHz": 0.195, "highest_NQR_line_MHz": 0.147}, "H11": {"Vzz_1e21_V_per_m2": 2.75, "asymmetry": 0.03, "Vzz_axis": "towards a neighbouring C", "isotope": "2H", "quadrupole_coupling_size_MHz": 0.19, "highest_NQR_line_MHz": 0.144}, "H12": {"Vzz_1e21_V_per_m2": 3.0, "asymmetry": 0.07, "Vzz_axis": "towards a neighbouring C", "isotope": "2H", "quadrupole_coupling_size_MHz": 0.207, "highest_NQR_line_MHz": 0.159}, "H13": {"Vzz_1e21_V_per_m2": 2.76, "asymmetry": 0.03, "Vzz_axis": "towards a neighbouring C", "isotope": "2H", "quadrupole_coupling_size_MHz": 0.191, "highest_NQR_line_MHz": 0.145}, "H14": {"Vzz_1e21_V_per_m2": 2.8, "asymmetry": 0.02, "Vzz_axis": "towards a neighbouring C", "isotope": "2H", "quadrupole_coupling_size_MHz": 0.194, "highest_NQR_line_MHz": 0.146}, "H15": {"Vzz_1e21_V_per_m2": 2.71, "asymmetry": 0.02, "Vzz_axis": "towards a neighbouring C", "isotope": "2H", "quadrupole_coupling_size_MHz": 0.187, "highest_NQR_line_MHz": 0.142}, "H16": {"Vzz_1e21_V_per_m2": 2.79, "asymmetry": 0.03, "Vzz_axis": "towards a neighbouring C", "isotope": "2H", "quadrupole_coupling_size_MHz": 0.193, "highest_NQR_line_MHz": 0.146}, "H17": {"Vzz_1e21_V_per_m2": 2.81, "asymmetry": 0.03, "Vzz_axis": "towards a neighbouring C", "isotope": "2H", "quadrupole_coupling_size_MHz": 0.195, "highest_NQR_line_MHz": 0.147}, "H18": {"Vzz_1e21_V_per_m2": 2.82, "asymmetry": 0.03, "Vzz_axis": "towards a neighbouring C", "isotope": "2H", "quadrupole_coupling_size_MHz": 0.195, "highest_NQR_line_MHz": 0.147}, "H19": {"Vzz_1e21_V_per_m2": 2.82, "asymmetry": 0.03, "Vzz_axis": "towards a neighbouring C", "isotope": "2H", "quadrupole_coupling_size_MHz": 0.195, "highest_NQR_line_MHz": 0.148}, "H20": {"Vzz_1e21_V_per_m2": 2.75, "asymmetry": 0.03, "Vzz_axis": "towards a neighbouring C", "isotope": "2H", "quadrupole_coupling_size_MHz": 0.19, "highest_NQR_line_MHz": 0.144}}}, "ground_state": {"method": "r²SCAN+rVV10", "program": "dft", "energy_above_hull_meV_per_atom": 128, "magnetic_order": "none"}, "notes_on_the_results": {"notes": ["In 10²¹ V/m², Vzz comes out as +7.01 (asymmetry 0.20) at Pd. That isn't given as a value, since it's what is left of large parts that cancel, on which our codes have disagreed.", "Where the asymmetry is near 1, Vzz's sign and axis say little.", "The remaining notes are on the crystal's structure and ground state.", "Its volume ends 5% smaller than in the measured structure from which it began. The calculation leaves out thermal and zero-point expansion."]}, "run_times": {"this_property": ["r²SCAN+rVV10 single point with electric field gradients (66 atoms, 80 k-points): 25 s on 16 vCPUs (AMD EPYC)."]}}